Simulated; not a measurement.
{"formula": "C17H14ClFN2O", "space_group": "P-1", "property": "orbital make-up of the electronic states", "method": {"name": "r²SCAN+rVV10, with Löwdin's projections of the states", "program": "our DFT code", "known_error": "In our tests on 61 crystals, our DFT code and VASP agreed within 0.05 eV on a centre and 1 point on a share nine times in ten, but another choice of orbitals often changes a share by 10 to 60% of itself, and typically moves a centre by 0.1 eV, or by 0.3 for an early metal's d and 0.7 for a metal's p."}, "notes": ["Our DFT code projects the states on free atoms' orbitals, made orthogonal by Löwdin's method, and our own script averages over energy, so counts and shares are approximate.", "A shell's centre is the mean energy of the middle 80% of its filled states, over all its element's atoms, and its marks are the means around their 10% and 90% points. Its count includes its share of the bonds, so a formally empty shell has one too.", "Energies are from the valence-band top, and states are counted down to −12 eV. A shell may have gaps between its marks, so its centre is a mean and needn't be a level. Weight in a distant band can pull a mark far out, and the centre too.", "The shares of the highest filled and the lowest empty state are means over any states that are degenerate with them. Those within 0.3 eV can differ, since a flatter band nearby can outweigh that state.", "The rest of the states lies in shells that aren't named, such as most elements' outer s, or in no orbital, as between the atoms.", "The remaining notes are on the crystal's structure and ground state.", "In a crystal of molecules, the gap in r²SCAN+rVV10 was typically 35 to 45% narrower than by G₀W₀ in our tests."], "caution": "Some of these results are doubtful; see the notes after them.", "structure": {"cell": {"a": 7.834, "b": 9.519, "c": 10.489, "alpha": 71.24, "beta": 73.47, "gamma": 78.96}, "sites": [["C", "2i", 0.021, 0.164, 0.0961], ["C", "2i", 0.0236, 0.4289, 0.7269], ["C", "2i", 0.0445, 1.0027, 0.321], ["C", "2i", 0.051, 0.41, 0.2992], ["C", "2i", 0.0983, 0.0689, 0.6719], ["C", "2i", 0.1028, 0.1216, 0.2069], ["C", "2i", 0.1201, 0.9072, 0.8997], ["C", "2i", 0.1802, 0.0212, 0.7819], ["C", "2i", 0.2465, 0.2088, 0.2039], ["C", "2i", 0.3526, 0.3874, 0.9908], ["C", "2i", 0.3443, 0.546, 0.3708], ["C", "2i", 0.3675, 0.6026, 0.7787], ["C", "2i", 0.3986, 0.229, 0.072], ["C", "2i", 0.4134, 0.4029, 0.4337], ["C", "2i", 0.4204, 0.6113, 0.2329], ["C", "2i", 0.4346, 0.4583, 0.8466], ["C", "2i", 0.4425, 0.6716, 0.6412], ["H", "2i", 0.0644, 0.2562, 0.006], ["H", "2i", 0.0477, 0.3987, 0.6311], ["H", "2i", 0.0639, 0.6449, 0.1893], ["H", "2i", 0.1081, 0.966, 0.4072], ["H", "2i", 0.1435, 0.1594, 0.5811], ["H", "2i", 0.1521, 0.4164, 0.7534], ["H", "2i", 0.1827, 0.8742, 0.9862], ["H", "2i", 0.2335, 0.607, 0.4276], ["H", "2i", 0.2945, 0.1617, 0.2985], ["H", "2i", 0.2526, 0.6578, 0.8367], ["H", "2i", 0.3571, 0.3506, 0.5421], ["H", "2i", 0.4067, 0.1475, 0.0172], ["H", "2i", 0.3859, 0.7822, 0.5916], ["H", "2i", 0.5289, 0.2195, 0.0948], ["O", "2i", -0.0058, 0.6838, 0.5886], ["N", "2i", 0.1723, 0.3667, 0.1932], ["N", "2i", 0.2293, 0.4613, 0.0636], ["Cl", "2i", 0.3643, 0.1054, 0.7727], ["F", "2i", 0.348, 0.7498, 0.1734]], "relaxed_in": "r²SCAN+rVV10", "starting_structure": "a measured one from the Crystallography Open Database"}, "values": {"filled_shells": {"C 2p": {"electrons_per_atom": 2.8, "centre_eV": -5.15, "lower_mark_eV": -9.6, "upper_mark_eV": -1.3}, "H 1s": {"electrons_per_atom": 0.7, "centre_eV": -5.78, "lower_mark_eV": -10.0, "upper_mark_eV": -3.4}, "O 2p": {"electrons_per_atom": 4.7, "centre_eV": -3.1, "lower_mark_eV": -6.6, "upper_mark_eV": -0.6}, "N 2p": {"electrons_per_atom": 3.3, "centre_eV": -5.1, "lower_mark_eV": -10.6, "upper_mark_eV": -0.6}, "Cl 3p": {"electrons_per_atom": 5.1, "centre_eV": -3.58, "lower_mark_eV": -6.9, "upper_mark_eV": -1.8}, "F 2p": {"electrons_per_atom": 5.3, "centre_eV": -6.29, "lower_mark_eV": -9.5, "upper_mark_eV": -3.5}}, "shares_within_0.3_eV_of_the_valence_band_top_percent": {"C 2p": 44, "N 2p": 37, "O 2p": 13, "H 1s": 3, "F 2p": 1, "the rest": 2}, "shares_within_0.3_eV_of_the_conduction_band_bottom_percent": {"C 2p": 68, "N 2p": 21, "O 2p": 4, "H 1s": 2, "F 2p": 1, "the rest": 4}, "shares_of_the_highest_filled_state_percent": {"C 2p": 54, "N 2p": 33, "O 2p": 8, "H 1s": 2, "F 2p": 1, "the rest": 1}, "shares_of_the_lowest_empty_state_percent": {"C 2p": 70, "N 2p": 19, "O 2p": 4, "H 1s": 2, "the rest": 4}}, "ground_state": {"method": "r²SCAN+rVV10", "program": "our DFT code", "energy_above_hull_meV_per_atom": 278, "magnetic_order": "none"}, "notes_on_the_results": {"notes": ["What a shell has below the lowest energy that is counted, as in the 2s bands of N, O and F, is left out, so its count can be short. That limit may run through a band here, so the marks and centres of N 2p may depend on it.", "The remaining notes are on the crystal's structure and ground state.", "Its volume ends 9% smaller than in the measured structure from which it began. The calculation leaves out thermal and zero-point expansion."]}, "run_times": {"this_property": ["Our DFT code, r²SCAN+rVV10 single point with density of states (72 atoms, 36 k-points, 336-point k-mesh for the density of states): 3.7 min on 16 vCPUs (Intel Xeon)."]}}